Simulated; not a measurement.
{"formula": "DyPd2Sn", "space_group": "Fm-3m", "property": "surface energy and work function", "of": {"face": "(1 1 1)", "terminations": ["Pd, with Sn at 0.97 Å beneath it as cut", "Dy, with Pd at 0.97 Å beneath it as cut"]}, "method": {"name": "r²SCAN on a slab", "program": "our DFT code", "known_error": "In our r²SCAN tests, work functions were 0.2 eV too low on average and up to 0.7 (37 faces of 16 crystals), and five elements' mean surface energies within 21% of measurement; compounds' are untested."}, "notes": ["The surface stress is rough: in our test on one face of a metal, it went from 0.8 to 1.9 N/m with the mesh and the thickness.", "The cut breaks 20.4 Dy–Pd (2.92 Å), 15.3 Dy–Sn (3.37 Å), 15.3 Pd–Pd (3.37 Å) and 10.2 Pd–Sn (2.92 Å) bonds per nm², for the two new faces together.", "The slab's two sides differ, so its energy and stress are their means, and any pair of numbers is in the order of the terminations.", "The slab is bare and stoichiometric. A learned potential (PET-OMat) chose its cut and starting positions, from which r²SCAN relaxed it, with its middle held. A reconstruction may have been missed, and no other thickness was tried.", "The values leave out spin–orbit coupling.", "The remaining notes are on the crystal's structure and ground state.", "A real form can lie above another if it is made at high pressure or temperature. DFT can also misrank two forms, as r²SCAN puts rutile above anatase, and hcp Co above bcc.", "Dy is calculated as trivalent, with its 4f electrons held in the core, so their moment and levels are left out. Its PAW file is pslibrary's, regenerated with an added f projector that was set by agreement with VASP.", "The ground state's values with spin–orbit coupling are our DFT code's without it, plus the changes that VASP finds in r²SCAN, since our DFT code can't add it with our PAW files that hold 4f electrons in the core."], "caution": "The crystal's structure or ground state is in some doubt; see the notes after the results.", "structure": {"cell": {"a": 6.735}, "sites": [["Dy", "4a", 0, 0, 0], ["Pd", "8c", 0.25, 0.25, 0.25], ["Sn", "4b", 0.5, 0.5, 0.5]], "relaxed_in": "r²SCAN", "starting_structure": "a measured one from the Crystallography Open Database", "slab": {"atoms": 16, "thickness_A": 15.6, "surface_cell": {"a": 4.76, "b": 4.76, "gamma": 120.0}}}, "values": {"mean_surface_energy_J_per_m2": 1.33, "work_function_eV": [4.46, 2.58], "mean_tensile_surface_stress_averaged_over_directions_N_per_m": 2.9, "outer_atoms_move_out_from_slab_middle_A": [{"Pd": -0.28}, {"Dy": -0.09}]}, "ground_state": {"method": "r²SCAN", "program": "our DFT code", "energy_above_hull_meV_per_atom": 15, "magnetic_order_without_4f_moments": "none"}, "notes_on_the_results": {"notes": ["Another cut of this face gives 1.27 J/m².", "Another cut of this face gives 1.33 J/m².", "The remaining notes are on the crystal's structure and ground state.", "The crystal lies 15 meV per atom above another structure of this formula, one from OQMD in space group P6_3/mmc."]}, "run_times": {"this_property": ["The learned potential PET-OMat, first guess at the structure, which DFT may not use (4 atoms): 8 s on 4 vCPUs (Intel Xeon).", "The learned potential PET-OMat, screening and relaxations of candidate slabs, 3 runs (at most 112 atoms): from 29 s (1 face) to 2.3 min (8 faces) on 16 vCPUs, summing to 3.9 min.", "Our DFT code, r²SCAN relaxation in a fixed cell, 6 runs (cell with vacuum): from 18 s (16 atoms, 64 k-points, 5 steps) to 89 s (40 atoms, 32 k-points, 6 steps) on 16 vCPUs (AMD EPYC), summing to 5.2 min.", "Our DFT code, r²SCAN single point, 8 runs: from 20 s (16 atoms, 144 k-points, cell with vacuum) to 2.5 min (40 atoms, 72 k-points, cell with vacuum) on 16 vCPUs (AMD EPYC), summing to 7.0 min.", "Our DFT code, r²SCAN single point, 3 runs (4 atoms): from 35 s (2,448 k-points) to 73 s (3,024 k-points) on 4 vCPUs (AMD EPYC), summing to 2.5 min.", "Together these used 4.5 vCPU-hours.", "These runs were for 6 cuts of its faces together."]}}